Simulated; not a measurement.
{"material": "Fm-3m PtIn₂(111) on P6₃/mmc Ta₂AlC(0001)", "family": "joints between two conductors", "design": {"substrate": "Ta2AlC", "film": "PtIn2", "fit": 1}, "method": "One abrupt interface between two stoichiometric slabs in vacuum, at 0 K, with the film strained to the substrate. Indices are on the axes of each space group's standard setting. Each crystal was relaxed beforehand in r²SCAN+rVV10 in VASP. The learned potential PET-MAD ranked its faces and endings, and with D3 chose the arrangement, and but for magnetic metals and some other magnets set the film's thinning and inner displacements and each slab's far face, which DFT holds as they are. r²SCAN+rVV10 in our DFT code (PAW, 480 eV, dipole correction) relaxed up to 6 Å on each side of the interface, and the same atoms of each slab alone, for up to three pairs of endings. The values are those of the pair with the highest work of separation less the cost of its two cuts, which is the potential's less what the bare slabs gain in DFT.", "check_against_measurements": {"summary": "The works were compared with published values for 30 pairs. The 6 pairs of solid elements, whose values rest on estimated surface energies, were 0.27 J/m² off (root mean square), but the 24 of a metal on a carbide, nitride or boride, mostly measured as liquid drops and then raised by 28% (the median by which the solid metals' calculated surface energies exceed their liquids' measured surface tensions), were 1.3 J/m² too high on average, and their differences hardly beat predicting none (1.15 against 1.26 J/m²). The work functions of 41 faces, nearly all of elements, were 0.31 eV off, and 0.11 eV too low on average. Works between other compounds, and the distance, are unchecked. About a fifth of the library was added after this comparison: most of its magnets, ordered alloys and semimetals, every crystal of over 24 atoms, and those with Pr, Nd or a noble gas.", "properties": {"work of separation": {"bar": "missed, with an error in a change of 1.18 J/m², against a bar of 0.45 and 1.44 for predicting no change", "least_change_taken_as_resolved": "1.45 J/m²"}, "contact potential": {"bar": "missed, with an error in a change of 0.41 eV, against a bar of 0.30 and 0.82 for predicting no change", "least_change_taken_as_resolved": "0.45 eV"}}}, "warnings": ["Nothing tests how far the two crystals would react in time, or whether this interface could be grown. Other faces, endings or oxygen contents can give very different values."], "substrate": {"formula": "Ta2AlC", "space_group": "P6_3/mmc", "lattice_lengths_A": [3.068, 3.068, 13.912], "face": "(0001)", "cells_in_the_ending": 1, "outer_planes_before_relaxing": "Ta, C at 1.3 Å, Ta at 2.5 Å", "on_the_relaxed_bare_face": "each element's outermost atom lies at a depth of 0.0 Å for Ta, 1.2 Å for C and 4.7 Å for Al", "bare_work_function_eV": 5.15}, "film": {"formula": "PtIn2", "space_group": "Fm-3m", "lattice_lengths_A": [6.387, 6.387, 6.387], "face": "(111)", "cells_in_the_ending": 1, "outer_planes_before_relaxing": "In, Pt at 0.9 Å, In at 1.8 Å", "on_the_relaxed_bare_face": "each element's outermost atom lies at a depth of 0.0 Å for In and 0.8 Å for Pt", "note": "The lattice lengths are the unstrained crystal's, and the bare levels the strained film's.", "bare_work_function_eV": 4.17}, "fit": "4 cells of PtIn₂(111) on 9 of Ta₂AlC(0001), with [1-10] along [11-20], in 73.4 Å² and 120 atoms; the film is strained by +1.9% and +1.9% in the plane and −2.0% along its normal", "values": {"work_of_separation_J_per_m2": 2.99, "shortest_distance_across_A": 2.77, "contact_potential_eV": -0.99}, "standard_errors": {}, "definitions": {"work_of_separation_J_per_m2": "The energy to part the interface into two relaxed slabs, with the film still strained.", "shortest_distance_across_A": "The shortest distance between an atom of the substrate and one of the film.", "contact_potential_eV": "The film's work function less the substrate's, on the bare faces that join."}, "search": ["the learned potential PET-MAD, with D3's dispersion, relaxed 32 placings of 2 pairs of endings, and has a work of separation of 3.05 J/m² for this one", "Ta₂AlC ends, before relaxing and in one cell of its face, in Ta, C at 1.3 Å, Ta at 2.5 Å", "PtIn₂ ends, before relaxing and in one cell of its face, in In, Pt at 0.9 Å, In at 1.8 Å"], "other_endings": ["in the same DFT with Ta₂AlC ending in Al, Ta at 2.2 Å, which ranks 0.74 J/m² behind: contact potential −0.13 eV and work of separation 2.31 J/m², with a bare work function of 4.30 eV for Ta₂AlC and Pt–Al nearest across (its joined cell's furthest atom, of Pt, moved 1.17 Å)"], "bonding": "shortest distance across 2.77 Å (In–Ta, the film's atom first); contacts within 1.17 times their covalent radii and 0.7 Å of both atoms' shortest: In–Ta 16.4 per nm² at 2.77–3.54 Å, Pt–Ta 13.6 per nm² at 2.82–3.39 Å", "structure": {"cell_A": [[9.204, 0.0, 0.0], [-4.602, 7.97, 0.0], [0.0, 0.0, 40.32]], "symbols": "Al Ta C Ta Al Ta C Ta Al Ta C Ta Al Ta C Ta Al Ta C Ta Al Ta C Ta Al Ta C Ta Al Ta C Ta Al Ta C Ta Al Ta C Ta Al Ta C Ta Al Ta C Ta Al Ta C Ta Al Ta C Ta Al Ta C Ta Al Ta C Ta Al Ta C Ta Al Ta C Ta In Pt In In Pt In In Pt In In Pt In In Pt In In Pt In In Pt In In Pt In In Pt In In Pt In In Pt In In Pt In In Pt In In Pt In In Pt In In Pt In", "substrate_atoms": 72, "positions_from_the_learned_potential_A": [[0.0, 1.77, 7.09], [1.53, 0.89, 9.31], [-4.6, 7.97, 10.56], [-0.0, 1.77, 11.83], [1.53, 0.89, 14.05], [-0.01, 1.78, 16.24], [0.01, 0.0, 17.46], [1.54, 0.88, 18.73], [-1.53, 4.42, 7.09], [-0.0, 3.54, 9.31], [-1.53, 2.66, 10.56], [-1.53, 4.43, 11.83], [-0.0, 3.54, 14.05], [-1.53, 4.43, 16.28], [7.65, 2.67, 17.53], [0.03, 3.52, 18.72], [-3.07, 7.08, 7.09], [-1.54, 6.2, 9.31], [-3.07, 5.31, 10.56], [-3.07, 7.08, 11.83], [-1.53, 6.2, 14.05], [-3.07, 7.07, 16.24], [6.14, 5.29, 17.52], [-1.53, 6.23, 18.71], [3.07, 1.77, 7.09], [4.6, 0.89, 9.31], [-1.53, 7.97, 10.56], [3.07, 1.77, 11.83], [4.6, 0.89, 14.05], [3.08, 1.78, 16.24], [3.06, 0.01, 17.46], [4.57, 0.87, 18.72], [1.53, 4.42, 7.09], [3.07, 3.54, 9.31], [1.53, 2.66, 10.56], [1.53, 4.43, 11.83], [3.07, 3.54, 14.05], [1.54, 4.46, 16.28], [1.54, 2.64, 17.46], [3.04, 3.52, 18.72], [0.0, 7.08, 7.09], [1.53, 6.2, 9.31], [0.0, 5.31, 10.56], [-0.0, 7.08, 11.83], [1.53, 6.2, 14.05], [0.03, 7.07, 16.28], [0.02, 5.32, 17.56], [1.54, 6.2, 19.02], [6.14, 1.77, 7.09], [7.67, 0.89, 9.31], [1.53, 7.97, 10.56], [6.14, 1.77, 11.83], [7.67, 0.89, 14.05], [6.14, 1.77, 16.28], [1.54, 7.95, 17.56], [7.7, 0.87, 18.72], [4.6, 4.42, 7.09], [6.13, 3.54, 9.31], [4.6, 2.66, 10.56], [4.6, 4.43, 11.83], [6.14, 3.54, 14.05], [4.61, 4.43, 16.28], [4.63, 2.67, 17.53], [6.14, 3.54, 18.89], [3.07, 7.08, 7.09], [4.6, 6.2, 9.31], [3.07, 5.31, 10.56], [3.07, 7.08, 11.83], [4.6, 6.2, 14.05], [3.04, 7.07, 16.28], [3.05, 5.32, 17.56], [4.61, 6.23, 18.72], [-0.76, 2.2, 33.23], [6.14, 3.53, 32.47], [6.14, 0.88, 31.62], [6.14, 3.53, 29.73], [6.13, 0.88, 28.88], [-0.77, 2.2, 28.01], [6.13, 0.87, 26.13], [-0.73, 2.18, 25.32], [6.13, 3.53, 24.73], [-0.76, 2.2, 22.62], [6.13, 3.53, 22.12], [6.13, 1.09, 21.07], [3.84, 2.2, 33.23], [1.54, 3.53, 32.47], [1.54, 0.88, 31.62], [1.53, 3.53, 29.73], [1.53, 0.88, 28.88], [3.83, 2.2, 28.01], [1.53, 0.87, 26.13], [3.79, 2.18, 25.32], [1.53, 3.56, 24.27], [3.82, 2.19, 22.61], [1.54, 3.58, 21.09], [1.52, 0.88, 21.49], [-3.06, 6.19, 33.23], [3.84, 7.52, 32.47], [3.84, 4.86, 31.62], [3.83, 7.52, 29.73], [3.83, 4.86, 28.88], [-3.07, 6.19, 28.01], [3.83, 4.86, 26.13], [-3.07, 6.24, 25.32], [3.81, 7.5, 24.27], [-3.07, 6.2, 22.62], [3.79, 7.49, 21.09], [4.02, 4.75, 21.07], [1.54, 6.19, 33.23], [-0.76, 7.52, 32.47], [-0.76, 4.86, 31.62], [-0.77, 7.52, 29.73], [-0.77, 4.86, 28.88], [1.53, 6.19, 28.01], [-0.77, 4.86, 26.13], [1.53, 6.19, 25.19], [-0.75, 7.51, 24.28], [1.53, 6.19, 22.39], [-0.73, 7.5, 21.08], [-0.96, 4.75, 21.07]], "relaxed_positions_A": [[0.0, 1.77, 7.09], [1.53, 0.89, 9.31], [-4.6, 7.97, 10.56], [0.0, 1.77, 11.83], [1.53, 0.89, 14.05], [-0.02, 1.78, 16.26], [0.01, 0.01, 17.49], [1.54, 0.88, 18.69], [-1.53, 4.42, 7.09], [-0.0, 3.54, 9.31], [-1.53, 2.66, 10.56], [-1.53, 4.43, 11.83], [0.0, 3.54, 14.05], [-1.55, 4.43, 16.31], [7.65, 2.67, 17.55], [0.02, 3.51, 18.74], [-3.07, 7.08, 7.09], [-1.54, 6.2, 9.31], [-3.07, 5.31, 10.56], [-3.07, 7.08, 11.83], [-1.53, 6.2, 14.05], [-3.08, 7.07, 16.26], [6.13, 5.29, 17.55], [-1.55, 6.23, 18.74], [3.07, 1.77, 7.09], [4.6, 0.89, 9.31], [-1.53, 7.97, 10.56], [3.07, 1.77, 11.83], [4.6, 0.89, 14.05], [3.07, 1.78, 16.26], [3.05, 0.01, 17.49], [4.57, 0.88, 18.74], [1.53, 4.42, 7.09], [3.07, 3.54, 9.31], [1.53, 2.66, 10.56], [1.53, 4.43, 11.83], [3.07, 3.54, 14.05], [1.52, 4.47, 16.31], [1.53, 2.65, 17.49], [3.04, 3.51, 18.74], [0.0, 7.08, 7.09], [1.53, 6.2, 9.31], [0.0, 5.31, 10.56], [0.0, 7.08, 11.83], [1.53, 6.2, 14.05], [0.02, 7.07, 16.31], [0.0, 5.32, 17.6], [1.54, 6.2, 18.99], [6.14, 1.77, 7.09], [7.67, 0.89, 9.31], [1.53, 7.97, 10.56], [6.14, 1.77, 11.83], [7.67, 0.89, 14.05], [6.13, 1.78, 16.31], [1.53, 7.96, 17.6], [7.71, 0.88, 18.74], [4.6, 4.42, 7.09], [6.13, 3.54, 9.31], [4.6, 2.66, 10.56], [4.6, 4.43, 11.83], [6.14, 3.54, 14.05], [4.59, 4.43, 16.31], [4.61, 2.67, 17.55], [6.14, 3.54, 18.89], [3.07, 7.08, 7.09], [4.6, 6.2, 9.31], [3.07, 5.31, 10.56], [3.07, 7.08, 11.83], [4.6, 6.2, 14.05], [3.03, 7.08, 16.31], [3.05, 5.32, 17.6], [4.62, 6.24, 18.74], [-0.74, 2.19, 33.25], [6.17, 3.52, 32.48], [6.17, 0.87, 31.64], [6.16, 3.52, 29.75], [6.16, 0.86, 28.9], [-0.74, 2.19, 28.03], [6.16, 0.86, 26.15], [-0.71, 2.17, 25.32], [6.16, 3.52, 24.75], [-0.77, 2.21, 22.62], [6.12, 3.54, 22.12], [6.14, 1.09, 21.11], [3.87, 2.19, 33.25], [1.56, 3.52, 32.48], [1.56, 0.87, 31.64], [1.56, 3.52, 29.75], [1.56, 0.86, 28.9], [3.86, 2.19, 28.03], [1.56, 0.86, 26.15], [3.82, 2.18, 25.32], [1.54, 3.54, 24.33], [3.8, 2.21, 22.62], [1.53, 3.57, 21.13], [1.53, 0.88, 21.46], [-3.04, 6.18, 33.25], [3.87, 7.51, 32.48], [3.87, 4.85, 31.64], [3.86, 7.51, 29.75], [3.86, 4.85, 28.9], [-3.04, 6.18, 28.03], [3.86, 4.85, 26.15], [-3.05, 6.22, 25.32], [3.83, 7.52, 24.33], [-3.08, 6.22, 22.62], [3.8, 7.5, 21.13], [4.0, 4.77, 21.1], [1.56, 6.18, 33.25], [-0.74, 7.51, 32.48], [-0.74, 4.85, 31.64], [-0.74, 7.51, 29.75], [-0.74, 4.85, 28.9], [1.56, 6.18, 28.03], [-0.74, 4.85, 26.15], [1.55, 6.18, 25.17], [-0.74, 7.51, 24.29], [1.52, 6.2, 22.42], [-0.74, 7.5, 21.12], [-0.95, 4.76, 21.11]], "largest_force_eV_per_A": 0.046}, "run_times": ["structure search with the learned potential PET-MAD and D3 (120 atoms): 148 s on 16 vCPUs (AMD EPYC).", "r²SCAN+rVV10 relaxation of a slab in our DFT code, 5 runs (48 to 120 atoms): 31 to 238 s each on 16 vCPUs (AMD EPYC, Intel Xeon).", "r²SCAN+rVV10 single point of a slab in our DFT code, 5 runs (48 to 120 atoms): 41 to 286 s each on 16 vCPUs (AMD EPYC, Intel Xeon)."]}